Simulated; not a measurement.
{"formula": "P4ON6", "space_group": "Pnnm", "property": "point defect", "of": {"defect": "N vacancy", "site": ["N", "8h", 0.1754, 0.8795, 0.2986]}, "method": {"name": "HSE06 supercell at one k-point, with the atoms held where r²SCAN left them after a search in PBEsol, and corrected for its size", "program": "VASP 6.6.1, with our DFT code for the band gap and the permittivities, and pydefect 0.10.1 for the correction", "known_error": "Seven anion vacancies' levels were 0.5 eV from measured ones on average; it binds localised holes less deeply than our study in r²SCAN, by up to 2 eV in the widest gaps."}, "notes": ["VASP then ran HSE06 on six of the defect's structures and on the perfect cell, with the atoms held. Those are the states that were stable in r²SCAN or might become so, and the hybrid hasn't tested any other charge. The valence-band top is the perfect cell's highest level, moved by r²SCAN's step from its k-point to the true top, and the gap of 6.0 eV is HSE06's by our DFT code.", "Only the nearest neighbours are listed, so longer bonds may be left out.", "The remaining notes are on the crystal's structure and ground state.", "The gap in r²SCAN is typically 20 to 30% too narrow, by our tests."], "caution": "Some of these results are doubtful; see the notes after them.", "values": {"host_band_gap_eV": 6.02, "stable_charges": [1, 0, -1, -3], "further_charges_may_be_stable": true, "transition_levels": [{"charges": "+1/0", "above_valence_band_eV": 2.15, "below_conduction_band_eV": 3.87}, {"charges": "0/-1", "above_valence_band_eV": 2.64, "below_conduction_band_eV": 3.38}, {"charges": "-1/-3", "above_valence_band_eV": 5.42, "below_conduction_band_eV": 0.6}]}, "structure": {"cell": {"a": 6.115, "b": 6.859, "c": 6.839}, "sites": [["P", "4e", 0, 0, 0.1859], ["P", "4g", 0.2057, 0.36, 0], ["O", "2c", 0, 0.5, 0], ["N", "4g", 0.1021, 0.137, 0], ["N", "8h", 0.1754, 0.8795, 0.2986]], "relaxed_in": "r²SCAN", "starting_structure": "a calculated one from the Materials Project"}, "ground_state": {"method": "r²SCAN", "program": "our DFT code", "energy_above_hull_meV_per_atom": 0, "magnetic_order": "none"}, "notes_on_the_results": {"notes": ["Charges from +3 to −3 were calculated, in a supercell of 88 atoms whose images lie 11.5 Å apart. There, at one mean-value k-point, away from Γ, VASP relaxed 19 defect structures with PBEsol, and then, with r²SCAN, the best at each charge that the defect held. A relaxation stops, often at its first step in the second functional, once it is predicted to gain under 4 meV more in the first or 8 meV in the second, and that gain is counted. One that runs out of steps may have up to 50 meV left. The size correction (after Kumagai and Oba) uses a static permittivity of 6.0 to 7.6 by axis. Of two sites it is on the one that is lowest at a charge of +3, by 0.24 eV in PBEsol. Its other charges were started only there, and on another site its levels may differ.", "As the Fermi level rises through the gap, the defect's charge goes from +1 to 0, then −1, then −3. (+1/0) lies 2.15 eV above the valence-band top and 3.87 eV below the conduction-band bottom. (0/−1) lies 2.64 eV above the valence-band top and 3.38 eV below the conduction-band bottom. (−1/−3) lies 5.42 eV above the valence-band top and 0.60 eV below the conduction-band bottom. It takes more than one electron at once, but there the charge −2 lies 0.01 eV higher, so near that a negative U isn't shown.", "Counting from the valence-band top, the study from r²SCAN's energies, in the same gap, has (+1/0) unsettled at 2.04 eV; (0/−1) at 2.92 eV; (−1/−2) at 5.20 eV; (−2/−3) at 5.35 eV. That study's energy at a charge of 0 isn't plain r²SCAN's, whose self-interaction tends to spread a carrier. The trapped hole's energy is taken from its orbital, as calculated in the same structure without that carrier.", "At a charge of +1, its 2 nearest P (at first 1.56 Å away) move about 0.15 Å inwards. At a charge of 0, with one unpaired electron and 57% of the atoms' spin on two P, its 2 nearest P (at first 1.56 Å away) move about 0.05 Å outwards. At a charge of −1, its 2 nearest P (at first 1.56 Å away) move about 0.15 Å outwards. At a charge of −3, one P atom nearby moves 1.0 Å towards the site, and then has 1 N at 1.72 Å and 1 P at 2.03 Å.", "With self-interaction taken out, the study in r²SCAN traps a hole 2.92 eV from the valence-band top, at a charge of 0. Methods can differ by half an eV or more on such a carrier, even on one structure.", "The study in r²SCAN has these doubts, which the hybrid hasn't tested. With the Fermi level at the valence-band top, O on N's site and a distant vacancy of O together cost 2.9 eV less, so there this vacancy may turn into such a pair.", "In the study in r²SCAN, the last electron at a charge of −3 is bound hardly more deeply, if at all, than one that traps itself in the perfect crystal, which gains 1.32 eV with its self-interaction avoided. So it may belong or pass to the host, and that charge may not be stable. HSE06 often makes so wide a gap too narrow, by a few tenths of an eV or, in the widest, by over 2 eV, so levels may lie further from one edge or both than is given, and one just inside the true gap may be missed."]}, "run_times": {"this_property": ["Our DFT code, r²SCAN single point (22 atoms, 36 k-points): 8 s on 4 vCPUs (AMD EPYC).", "Our DFT code, HSE06 single point with band energies (22 atoms, 3×3×3 k-mesh, bands at 7 k-points): 84 s on 16 vCPUs (AMD EPYC).", "Our DFT code, r²SCAN single point with band energies (22 atoms, 90 k-points, bands at 4 k-points): 13 s on 4 vCPUs (AMD EPYC).", "Our DFT code, r²SCAN DFPT Γ-point phonons, permittivity and Born charges with their ground state (22 atoms, 36 k-points, further k-points of its own for the field's response): 30 s on 16 vCPUs (AMD EPYC).", "pydefect, finite-size charge corrections, 29 runs: 2 to 3 s each on 4 vCPUs, summing to 64 s.", "Its runs, timed or not, include those on the perfect crystal, and the semilocal search for the defect's structures."]}}